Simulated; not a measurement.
{"formula": "Ca2Ge", "space_group": "Fm-3m", "property": "point defect", "of": {"defect": "B on Ge's site"}, "method": {"name": "r²SCAN supercell at one k-point, searched from several starting structures in PBEsol, corrected for its size, and set against HSE06's band edges", "program": "VASP 6.6.1, with our DFT code for the band edges and the permittivity, and pydefect 0.10.1 for the correction", "known_error": "Twenty-four acceptors' levels were 0.26 eV from measured ones on average, and mostly too deep; formation energies were 0.5 eV off for Schottky and Frenkel pairs, nearly all in halides, and a like calculation of neutral oxygen vacancies was 0.8 eV off."}, "values": {"host_band_gap_eV": 1.03, "stable_charges": [1, 0, -1], "transition_levels": [{"charges": "+1/0", "above_valence_band_eV": 0.47, "below_conduction_band_eV": 0.56}, {"charges": "0/-1", "above_valence_band_eV": 0.93, "below_conduction_band_eV": 0.1}], "formation_energy_with_fermi_level_at_valence_band_top_eV": {"+3": 2.51, "+2": 2.39, "+1": 1.58, "0": 2.04, "-1": 2.97}, "formation_energy_with_fermi_level_in_mid_gap_eV": 2.04, "growth_for_these_energies": {"favours_the_defect": "most", "chemical_potentials_from_elements_at_0_K_eV": {"B": -0.58, "Ge": -2.17}, "in_equilibrium_with": ["elemental Ca", "solid CaB₄ from the Materials Project"]}, "unpaired_electrons": {"+1": 2, "0": 1, "-1": 0}}, "structure": {"cell": {"a": 7.172}, "sites": [["Ca", "8c", 0.25, 0.25, 0.25], ["Ge", "4a", 0, 0, 0]], "relaxed_in": "r²SCAN", "starting_structure": "a calculated one from the Materials Project"}, "ground_state": {"method": "r²SCAN", "program": "our DFT code", "energy_above_hull_meV_per_atom": 0, "magnetic_order": "none"}, "notes_on_the_results": {"notes": ["Charges from +3 to −1 were calculated, in a supercell of 48 atoms whose images lie 12.4 Å apart. There, at one mean-value k-point, away from Γ, VASP relaxed 18 defect structures with PBEsol, and then, with r²SCAN, the best at each charge that the defect held. A relaxation stops, often at its first step in the second functional, once it is predicted to gain under 4 meV more in the first or 8 meV in the second, and that gain is counted. One that runs out of steps may have up to 50 meV left. The size correction (after Kumagai and Oba) uses a static permittivity of 15.9.", "Aligned by the mean electrostatic potential, HSE06's valence-band top lies 0.20 eV below r²SCAN's, and its conduction-band bottom 0.02 eV above r²SCAN's, whose gap is 0.81 eV with the supercell's settings. Unless it is said below, a deep level stays put while those edges move, so its depth changes by that edge's shift.", "At a charge of −1, it has 8 Ca at 2.95 to 2.99 Å, where Ge had 8 Ca at 3.11 Å. At a charge of 0, with one unpaired electron and 57% of the atoms' spin on one B, it has 8 Ca at 2.95 to 3.09 Å, where Ge had 8 Ca at 3.11 Å. At a charge of +1, with two unpaired electrons and 59% of the atoms' spin on one B, it has 8 Ca at 3.09 Å, where Ge had 8 Ca at 3.11 Å.", "The level (0/−1) lies so near the conduction-band bottom that the charge −1 may not be stable. Each charge's spin was chosen at a k-point that splits degenerate levels, and in PBEsol unless another came close there, so a higher one may be the true one. Only the nearest neighbours are listed, so longer bonds may be left out.", "The remaining notes are on the crystal's structure and ground state.", "At its size, the gap in r²SCAN is typically 20 to 40% too narrow, by our tests, and can be under half the real one."]}, "run_times": {"this_property": ["Our DFT code, r²SCAN single point (3 atoms, 5×5×5 k-mesh): 4 s on 4 vCPUs (Intel Xeon).", "Our DFT code, HSE06 single point with band energies (3 atoms, 6×6×6 k-mesh, bands at 2 k-points): 12 s on 16 vCPUs (Intel Xeon).", "Our DFT code, r²SCAN single point with band energies (3 atoms, 6×6×6 k-mesh, bands at 4 k-points): 5 s on 4 vCPUs (Intel Xeon).", "Our DFT code, r²SCAN DFPT Γ-point phonons, permittivity and Born charges with their ground state (3 atoms, 6×6×6 k-mesh, further k-points of its own for the field's response): 25 s on 4 vCPUs (Intel Xeon).", "pydefect, finite-size charge corrections, 26 runs: 1 to 3 s each on 4 vCPUs, summing to 61 s.", "Its runs, timed or not, include those on the perfect crystal, and any on an element, but not those behind its hull of competing phases."]}}